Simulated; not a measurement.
{"formula": "Ba2CuHgO4", "space_group": "P4/mmm", "property": "band gap and magnetic moments under pressure", "method": {"name": "r²SCAN, from cells of slightly less and more volume with the shape and atoms relaxed, at 0 K", "program": "dft", "known_error": "In our tests of r²SCAN on nine mostly stiff crystals without moments, the gap's dE/d ln V was on average 1.0 eV from the measured one and its dE/dP 7 meV per GPa, though a soft crystal's error per GPa can be many times that, and those tests say nothing of a magnet's slopes."}, "notes": ["The slopes leave out spin–orbit coupling, which can change them.", "The remaining notes are on the crystal's structure and ground state.", "r²SCAN can choose the wrong magnetic order, or give one to a crystal that really has none."], "caution": "Some of these results are doubtful; see the notes after them.", "structure": {"cell": {"a": 3.888, "c": 9.632}, "sites": [["Ba", "2g", 0, 0, 0.196], ["Cu", "1c", 0.5, 0.5, 0], ["Hg", "1d", 0.5, 0.5, 0.5], ["O", "2f", 0, 0.5, 0], ["O", "2h", 0.5, 0.5, 0.2948]], "relaxed_in": "r²SCAN", "starting_structure": "a calculated one from the Materials Project"}, "values": {"gap_slope_with_pressure_meV_per_GPa": 4.6, "gap_slope_with_log_volume_eV": -0.33, "least_direct_gap_slope_with_log_volume_eV": -0.17, "log_moment_slope_with_log_volume": 0.13, "hydrostatic_bulk_modulus_GPa": 71.1}, "measured": ["Measured on HgBa2CuO4 (Hg-1201, P4/mmm): bulk modulus 69.4 GPa (optimally doped)."], "ground_state": {"method": "r²SCAN", "program": "dft", "energy_above_hull_meV_per_atom": 0, "band_gap_eV": 0.36, "band_gap_with_spin_orbit_eV": 0.34, "magnetic_order": "antiferromagnetic"}, "notes_on_the_results": {"notes": ["With 1% less and more volume (steps of 0.01 in ln V), and the shape and atoms relaxed, in the same magnetic order, the pressure changes by +0.72 and −0.70 GPa, which is a bulk modulus of 71.1 GPa. Each 1% of volume changes a by 0.27% and c by 0.47%.", "The r²SCAN gap changes by +3 meV when squeezed and by −3 meV when stretched, so dE/d ln V is −0.33 eV and dE/dP is 4.6 meV per GPa.", "The least direct gap changes by +1 meV when squeezed and by −3 meV when stretched, so its dE/d ln V is −0.17 eV and its dE/dP is 2.5 meV per GPa. The two sides differ, so that slope is rough.", "The integral of the spin density's size, which is 0.09 μB per atom, changes by −0.14% when squeezed and by +0.12% when stretched, so d ln m/d ln V is 0.13.", "A slope of under 1 eV in the volume is within the method's error, so even its sign is unsure.", "The remaining notes are on the crystal's structure and ground state.", "Without a U, the gap in r²SCAN of a compound with moments on an open d shell can be several times too narrow."]}, "run_times": {"this_property": ["r²SCAN relaxation in a fixed cell, 7 runs (16 atoms, 147 k-points, spin-polarised): from 9 s (1 step) to 22 s (4 steps) on 16 vCPUs (AMD EPYC), summing to 99 s.", "r²SCAN single point with band energies, 3 runs (16 atoms, 147 k-points, bands at 23 k-points, spin-polarised): 12 to 18 s each on 16 vCPUs (AMD EPYC), summing to 43 s.", "Together these used 38 vCPU-minutes."]}}